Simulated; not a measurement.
{"reaction": "[Zn(C₂H₃O₂)(H₂O)₅]⁺ + C₂H₃O₂⁻ ⇌ [Zn(C₂H₃O₂)₂(H₂O)₄] + H₂O", "what": "Binding of C₂H₃O₂⁻, to give Zn(II) with 2 × acetate, at a net charge of 0", "ligand": {"name": "acetate", "as_a_neutral_molecule": "C₂H₄O₂", "SMILES_without_its_movable_protons,_and_with_its_donors_numbered": "[O-:1]C(C)=[O:2]"}, "about": "An equilibrium in water at 25 °C and infinite dilution, of the sort that decides what wet etches, cleans and polishes dissolve and keep in solution. A complex here has one central atom, and is given in its lowest form found, with whatever number of bound waters that has. Ions and ligands are crossed to fill series, so many of these species would really precipitate, polymerise or react further, or form too slowly to be seen, and none of that is considered.", "series": ["Binding of C₂H₃O₂⁻, to give M(II) with 2 × acetate, at a net charge of 0", "Binding of L, with a charge of −1, to give Zn(II) with 2 × L, at a net charge of 0", "Binding of C₂H₃O₂⁻, to give Zn(II) with n × acetate, at a net charge of +2 − n"], "method": {"solvent": "There are two models of the water, both inside a continuum. The fuller one gives each solute 12 explicit outer waters, beyond any that are bound to its centre. The other has no outer waters. The continuum has no hydrogen bonds, and hydrates small or highly charged ions too weakly, so without outer waters a reaction that neutralises charge is often too favourable by many powers of ten.", "structures": "The learned potential OrbMol-v2, with a cheap continuum and corrections from DFT, searched the number of bound waters, the donors, the protons' places, the shape and the conformation. The lowest forms were then relaxed in B3LYP-D4 by PySCF, in C-PCM water with SMD's radii, with def2-SVP on H to F, def2-TZVP on heavier atoms (less the main groups' f functions), and diffuse functions on N, chalcogens and halogens. They were ranked by their free energy in ωB97M-V, the main method, less 8 kJ/mol for each bound water, which is our estimate of its gain from outer waters. The lowest was given outer waters, as were any close second and any likely form with one or two more bound waters, which may last only among outer ones. The lowest of those was then taken, by that method and the potential's vibrations, or by DFT's own where those were in doubt. It's used in every method. The model with no outer waters uses the form from which that cluster was begun, which needn't be its own lowest. Except under its clusters, a species is described below as it is with no outer waters.", "outer_waters": "The learned potential searched about 250 arrangements of the outer waters on that form, and B3LYP-D4 relaxed the whole of the likeliest cluster in which the solute keeps its protons and ligands. Its vibrations are from one-sided differences of DFT's forces, less the potential's estimate of their anharmonic error. A solute X has the chemical potential of X(H₂O)₁₂, less that of (H₂O)₁₂ at a twelfth of the liquid's concentration. One minimum so stands for the liquid's many arrangements. Bound waters may come off as it relaxes, which leaves more than 12 outer ones, and those further ones are subtracted at water's own chemical potential. The solute's conformation isn't searched again among the waters, so it may keep an inner hydrogen bond that they would really open. A free ligand, or an ion with only water's ligands, usually has the mean of two or three independent searches. Any CCSD(T) value with outer waters is ωB97M-V's, plus what CCSD(T) changes in the reaction without them, in which each proton is for this counted as H₃O⁺ less H₂O. There is none if a species has another form among the waters.", "free_energies": "All methods share the terms for nuclear motion: a rigid rotor with B3LYP-D4's unscaled harmonic vibrations, from differences of its forces, with Grimme's free-rotor entropy for modes under about 100 cm⁻¹. Small imaginary wavenumbers, which waters' nearly free turns often give, count as real. The terms include the spin's multiplicity and the symmetry number, which for a complex and its clusters is that of its donors on the nearest ideal polyhedron, halved if it's chiral and its ligand isn't. A linear complex has the whole molecule's, if that is larger. Other forms, conformers and orbital degeneracy aren't counted. Solutes are at 1 mol/L, and water is the pure liquid.", "energies": "Final energies are single points by PySCF, in the def2-TZVPD basis with density fitting, in SMD's continuum of water at 25 °C, with SMD18's radii for Br and I and at least 2 Å for each metal. Elements past Kr have def2's scalar-relativistic core potentials, and there is no other relativity, no spin–orbit coupling and no counterpoise correction. The second continuum is C-PCM, with 1.2 times the van der Waals radii (1.32 Å for H, and at least 2.4 Å for metals) and no surface tensions. The values in a vacuum are on the same structures. There most ions with two or more negative charges don't bind their last electrons, which only the basis holds in. CCSD(T) is a composite estimate of its basis limit in a vacuum, with ωB97M-V's solvation energy added: Hartree–Fock in quadruple zeta, MP2's correlation extrapolated from triple and quadruple zeta (both by PySCF), and Psi4's DLPNO-CCSD(T) less its local MP2 in triple zeta, with its normal cut-offs, but for a tight one on pairs and looser ones on triples. The bases are jun-cc-pV(n+d)Z for H, B to F and Al to Cl, cc-pwCVnZ for the d block, and aug-cc-pwCVnZ less its highest diffuse shell for the heavier p block, with core potentials from Cu on. The d block's outer cores and the heavier p block's d shells are correlated, and other cores are frozen. On 14 small reactions of ours, the local approximation was 0.014 eV (0.6% of their mean size) from canonical CCSD(T) on average, and at most 0.04 eV (3%), and bound every complex a little too weakly.", "water": "With outer waters, a water molecule's chemical potential is the step from (H₂O)₁₂ to (H₂O)₁₃, by the means of about 16 searches of each. Without them, it's that of one molecule in the continuum, at 55.34 mol/L.", "properties": "Charges, spins and Wiberg's bond orders are of ωB97M-V's orbitals in SMD, in intrinsic atomic orbitals that are built on the free atoms' Hartree–Fock orbitals. The frontier levels are that calculation's too, where the lowest empty one is often a diffuse state, and the dipole is about the centre of mass.", "tests": "Of 464 species that were searched again with twice the starts, 13 came out over 14 kJ/mol lower with outer waters, which is 2.5 powers of ten in a constant, and 13 as much higher. The largest fall was 25 kJ/mol. Of 925 searches of outer waters on ions that had several, 1 ended over 25 kJ/mol above their middle one, or the lower of two. Such a stray is left out, but wouldn't be noticed in a complex with a ligand, which nearly always has only one. In 189 reactions with no outer waters, ωB97M-V/def2-QZVPPD was 2.9 kJ/mol from the main method on average (4.2% of their free energies' mean size). In 189 reactions with no outer waters, ωB97M-V by Psi4 was 0.9 kJ/mol from the main method on average (1.3% of their free energies' mean size).", "runs": "The runs below include those on rival forms, whose warnings needn't apply to the forms that are used."}, "results": [{"model": "with 12 outer waters", "equation": "[Zn(C₂H₃O₂)(H₂O)₅]⁺ + C₂H₃O₂⁻ ⇌ [Zn(C₂H₃O₂)₂(H₂O)₄] + H₂O", "known_error": "Against 553 binding constants that were measured, or follow from measured constants, ωB97M-V's values with 12 outer waters were 2.5 powers of ten off on average (50% of their mean size), with a mean error of +1.8. The other methods' average misses were: PBE0-D3(BJ) 3.3, r²SCAN-D4 2.9, CCSD(T) 2.5 (on 131). Between like-charged cases that differ only in the ion or the ligand, the 2741 changes were off by 67% of their measured mean size, and 92% of the 1754 of a power of ten or more had the right sign. Within one oxidation state, the 2708 changes were off by 67% of their measured mean size, and 92% of the 1736 of a power of ten or more had the right sign. The check of ωB97M-V, whose marks were 2 powers of ten, 50% and 85%, was missed. For the 270 with a ligand that we class, like this one, as binding by one donor, the mean error was +0.3, with a standard deviation of 1.9. For the 47 with this case's charges, the mean error was +0.0, with a standard deviation of 2.1. For the 45 with this ion, the mean error was +2.7, with a standard deviation of 2.1. For the 17 with this ligand, the mean error was +0.6, with a standard deviation of 1.3.", "scatter": "Independent searches of one solute's outer waters scatter by about 6 kJ/mol, which here is a standard deviation of about 1.5 in the value.", "log₁₀ K of binding": {"ωB97M-V": 1.4, "PBE0-D3(BJ)": 1.9, "r²SCAN-D4": 1.8, "CCSD(T)": 1.8}, "agreement": "The 4 methods agree in sign, and span 0.5, or 36% of ωB97M-V's value. They share the structures and the model of the water, whose errors aren't in that spread."}, {"model": "with no outer waters", "equation": "[Zn(C₂H₃O₂)(H₂O)₅]⁺ + C₂H₃O₂⁻ ⇌ [Zn(C₂H₃O₂)₂(H₂O)₄] + H₂O", "known_error": "Against 553 binding constants that were measured, or follow from measured constants, ωB97M-V's values with no outer waters were 9.3 powers of ten off on average (185% of their mean size), with a mean error of +9.3. The other methods' average misses were: PBE0-D3(BJ) 10.0, r²SCAN-D4 10.1, LC-ωPBE-D3(BJ) 10.4, CCSD(T) 9.1 (on 188). Between like-charged cases that differ only in the ion or the ligand, the 2741 changes were off by 121% of their measured mean size, and 93% of the 1754 of a power of ten or more had the right sign. Within one oxidation state, the 2708 changes were off by 120% of their measured mean size, and 93% of the 1736 of a power of ten or more had the right sign. The check of ωB97M-V, whose marks were 2 powers of ten, 50% and 85%, was missed. For the 270 with a ligand that we class, like this one, as binding by one donor, the mean error was +6.9, with a standard deviation of 5.1. For the 47 with this case's charges, the mean error was +7.4, with a standard deviation of 4.2. For the 45 with this ion, the mean error was +8.0, with a standard deviation of 5.3. For the 17 with this ligand, the mean error was +5.8, with a standard deviation of 2.4.", "log₁₀ K of binding": {"ωB97M-V": 5.1, "PBE0-D3(BJ)": 5.3, "r²SCAN-D4": 5.9, "LC-ωPBE-D3(BJ)": 5.0, "CCSD(T)": 5.5}, "agreement": "The 5 methods agree in sign, and span 0.9, or 18% of ωB97M-V's value. They share the structures and the model of the water, whose errors aren't in that spread.", "in_another_continuum": {"ωB97M-V in C-PCM": 9.3}}], "free_energy's_parts_kJ_per_mol": {"ωB97M-V energy in a vacuum": -526.6, "ωB97M-V SMD solvation": 472.8, "B3LYP-D4 nuclear motion, with spin and symmetry": 24.7, "total with no outer waters": -29.0, "ωB97M-V change to the model with outer waters": 20.9, "total with 12 outer waters": -8.2}, "species": [{"species": "[Zn(C₂H₃O₂)(H₂O)₅]⁺", "spin": "singlet", "coordination_number": 6, "shape": "octahedral", "opposite_each_other": ["H₂O and H₂O", "H₂O and H₂O", "H₂O and carboxyl O of C₂H₃O₂"], "bonds_to_the_centre": [{"donor": "carboxyl O of C₂H₃O₂", "B3LYP-D4_lengths_Å": [2.045], "ωB97M-V_bond_orders": [0.15]}, {"donor": "H₂O", "B3LYP-D4_lengths_Å": [2.119, 2.146, 2.148, 2.159, 2.165], "ωB97M-V_bond_orders": [0.12, 0.1, 0.1, 0.1, 0.1]}], "ωB97M-V_charges_e": {"Zn": 1.56, "C₂H₃O₂": -0.78, "H₂O, on average": 0.04}, "most_positive_proton": {"on": "O", "ωB97M-V_charge_e": 0.434, "B3LYP-D4_bond_length_Å": 0.971}, "ωB97M-V_levels_eV": {"highest filled": -10.314, "lowest empty": 0.432}, "ωB97M-V_dipole_D": 10.82, "ωB97M-V_SMD_solvation_energy_kJ_per_mol": -337.7, "CCSD_T1_diagnostic": 0.012, "B3LYP-D4_zero_point_energy_kJ_per_mol": 452.1, "symmetry_number": 4, "searched": {"relaxations by the learned potential": 528, "constitutions ranked by DFT": 40, "forms that DFT began to relax": 10}, "other_forms": [{"form": "[Zn(C₂H₃O₂)(H₂O)₄]⁺", "spin": "singlet", "shape": "octahedral", "donors": {"carboxyl O of C₂H₃O₂": 2, "H₂O": 4}, "free_energy_above_it_with_no_outer_waters_kJ_per_mol": {"ωB97M-V": 1.4, "PBE0-D3(BJ)": 4.3, "r²SCAN-D4": 6.1, "LC-ωPBE-D3(BJ)": -0.1}}, {"form": "[Zn(C₂H₃O₂)(H₂O)₃]⁺", "spin": "singlet", "shape": "trigonal bipyramidal", "donors": {"carboxyl O of C₂H₃O₂": 2, "H₂O": 3}, "free_energy_above_it_with_no_outer_waters_kJ_per_mol": {"ωB97M-V": 7.1, "PBE0-D3(BJ)": 6.3, "r²SCAN-D4": 15.0, "LC-ωPBE-D3(BJ)": -0.1}}], "its_clusters_with_outer_waters": [{"hydrogen_bonds_given_to_the_outer_waters": 9, "hydrogen_bonds_taken_from_them": 7, "ωB97M-V_charge_on_them_e": 0.23, "B3LYP-D4_bonds_to_the_centre_Å": {"carboxyl O of C₂H₃O₂": [2.133], "H₂O": [2.108, 2.136, 2.146, 2.155, 2.178]}, "ωB97M-V_chemical_potential_less_that_with_no_outer_waters_kJ_per_mol": -13.9}]}, {"species": "C₂H₃O₂⁻", "spin": "singlet", "ωB97M-V_most_negative_donor's_charge_e": -0.8, "ωB97M-V_levels_eV": {"highest filled": -9.431, "lowest empty": 1.207}, "ωB97M-V_dipole_D": 5.56, "ωB97M-V_SMD_solvation_energy_kJ_per_mol": -301.2, "CCSD_T1_diagnostic": 0.0168, "B3LYP-D4_zero_point_energy_kJ_per_mol": 126.5, "symmetry_number": 1, "searched": {"relaxations by the learned potential": 132, "constitutions ranked by DFT": 1, "forms that DFT began to relax": 1}, "its_clusters_with_outer_waters": [{"hydrogen_bonds_given_to_the_outer_waters": 0, "hydrogen_bonds_taken_from_them": 5, "ωB97M-V_charge_on_them_e": -0.38, "ωB97M-V_chemical_potential_less_that_with_no_outer_waters_kJ_per_mol": -10.3}, {"hydrogen_bonds_given_to_the_outer_waters": 0, "hydrogen_bonds_taken_from_them": 6, "ωB97M-V_charge_on_them_e": -0.39, "ωB97M-V_chemical_potential_less_that_with_no_outer_waters_kJ_per_mol": -15.6}, {"hydrogen_bonds_given_to_the_outer_waters": 0, "hydrogen_bonds_taken_from_them": 5, "ωB97M-V_charge_on_them_e": -0.39, "ωB97M-V_chemical_potential_less_that_with_no_outer_waters_kJ_per_mol": -14.6}]}, {"species": "[Zn(C₂H₃O₂)₂(H₂O)₄]", "spin": "singlet", "coordination_number": 6, "shape": "octahedral", "opposite_each_other": ["H₂O and H₂O", "H₂O and H₂O", "carboxyl O of C₂H₃O₂ and carboxyl O of C₂H₃O₂"], "bonds_to_the_centre": [{"donor": "carboxyl O of C₂H₃O₂", "B3LYP-D4_lengths_Å": [2.06, 2.061], "ωB97M-V_bond_orders": [0.14, 0.14]}, {"donor": "H₂O", "B3LYP-D4_lengths_Å": [2.149, 2.15, 2.194, 2.195], "ωB97M-V_bond_orders": [0.11, 0.11, 0.09, 0.09]}], "ωB97M-V_charges_e": {"Zn": 1.55, "C₂H₃O₂, on average": -0.78, "H₂O, on average": 0.0}, "most_positive_proton": {"on": "O", "ωB97M-V_charge_e": 0.428, "B3LYP-D4_bond_length_Å": 0.971}, "ωB97M-V_levels_eV": {"highest filled": -10.196, "lowest empty": 0.564}, "ωB97M-V_dipole_D": 12.65, "ωB97M-V_SMD_solvation_energy_kJ_per_mol": -135.2, "CCSD_T1_diagnostic": 0.0135, "B3LYP-D4_zero_point_energy_kJ_per_mol": 520.7, "symmetry_number": 8, "searched": {"relaxations by the learned potential": 220, "constitutions ranked by DFT": 29, "forms that DFT began to relax": 9}, "other_forms": [{"form": "[Zn(C₂H₃O₂)₂(H₂O)₃]", "spin": "singlet", "shape": "octahedral", "donors": {"carboxyl O of C₂H₃O₂": 3, "H₂O": 3}, "free_energy_above_it_with_no_outer_waters_kJ_per_mol": {"ωB97M-V": -8.1, "PBE0-D3(BJ)": -5.4, "r²SCAN-D4": -3.3, "LC-ωPBE-D3(BJ)": -9.8}}, {"form": "[Zn(C₂H₃O₂)₂(H₂O)₂]", "spin": "singlet", "shape": "octahedral", "donors": {"carboxyl O of C₂H₃O₂": 4, "H₂O": 2}, "free_energy_above_it_with_no_outer_waters_kJ_per_mol": {"ωB97M-V": -11.4, "PBE0-D3(BJ)": -6.9, "r²SCAN-D4": -2.2, "LC-ωPBE-D3(BJ)": -15.5}}], "B3LYP-D4_harmonic_wavenumbers_cm⁻¹": "15 22 27 30 52 55 76 80 89 92 96 114 134 142 150 152 165 178 202 221 247 279 280 288 303 376 403 426 439 498 507 512 521 569 577 623 624 664 664 920 922 1007 1010 1025 1026 1045 1046 1342 1343 1404 1405 1426 1428 1450 1451 1549 1550 1569 1571 1600 1605 3019 3022 3043 3043 3124 3124 3160 3160 3753 3755 3803 3803 3831 3832", "B3LYP-D4_atoms_Å": "Zn 0.000 0.000 0.000; O -0.623 0.542 1.888; C -0.939 -0.207 2.873; C -1.338 0.497 4.153; O -0.931 -1.466 2.831; H -1.630 -0.217 4.933; H -2.172 1.187 3.948; H -0.492 1.106 4.509; O 0.441 -0.323 -1.986; C 1.581 -0.508 -2.531; C 1.582 -0.727 -4.029; O 2.671 -0.517 -1.900; H 2.598 -0.878 -4.415; H 1.124 0.143 -4.524; H 0.960 -1.603 -4.270; O -0.180 -2.101 0.413; O 2.061 -0.097 0.602; O -2.100 0.059 -0.634; O 0.207 2.153 -0.373; H -0.906 -2.507 -0.086; H 2.389 0.763 0.906; H -2.624 0.712 -0.142; H -0.066 2.412 -1.268; H -0.505 -2.021 1.363; H -2.213 0.295 -1.569; H 2.457 -0.239 -0.313; H -0.334 2.695 0.224", "forms_compared_with_outer_waters": {"about": "Each is from its own search, and as DFT left it. Their free energies are by ωB97M-V and the learned potential's vibrations, and are unsure by about 10 kJ/mol. ", "forms": [{"form": "[Zn(C₂H₃O₂)₂(H₂O)₄]", "spin": "singlet", "shape": "octahedral", "donors": {"carboxyl O of C₂H₃O₂": 2, "H₂O": 4}, "free_energy_kJ_per_mol": 0}, {"form": "[Zn(C₂H₃O₂)₂(H₂O)₃]", "spin": "singlet", "shape": "octahedral", "donors": {"carboxyl O of C₂H₃O₂": 3, "H₂O": 3}, "free_energy_kJ_per_mol": 7}]}, "its_clusters_with_outer_waters": [{"hydrogen_bonds_given_to_the_outer_waters": 5, "hydrogen_bonds_taken_from_them": 7, "ωB97M-V_charge_on_them_e": -0.07, "B3LYP-D4_bonds_to_the_centre_Å": {"carboxyl O of C₂H₃O₂": [2.117, 2.152], "H₂O": [2.117, 2.14, 2.149, 2.157]}, "ωB97M-V_chemical_potential_less_that_with_no_outer_waters_kJ_per_mol": -15.5}], "the_first_cluster's_B3LYP-D4_atoms_Å": "Zn 0.000 0.000 0.000; O -0.696 0.816 1.865; C -0.832 0.181 2.968; C -0.861 1.001 4.235; O -0.915 -1.074 3.030; H -1.238 0.417 5.083; H -1.468 1.906 4.090; H 0.169 1.325 4.454; O 0.676 -0.686 -1.885; C 1.848 -1.103 -2.174; C 2.194 -1.217 -3.640; O 2.711 -1.394 -1.302; H 3.132 -1.765 -3.792; H 2.301 -0.199 -4.049; H 1.374 -1.705 -4.188; O -0.635 -1.980 0.571; O 1.823 -0.480 1.012; O -1.895 0.392 -0.858; O 0.901 1.872 -0.550; H -1.492 -2.210 0.181; H 2.280 0.339 1.321; H -2.336 1.153 -0.402; H 0.442 2.368 -1.272; H -0.815 -1.797 1.538; H -1.820 0.618 -1.810; H 2.328 -0.829 0.225; H 0.871 2.470 0.232; O -0.422 3.249 -2.504; H -0.684 2.429 -2.991; H 0.169 3.734 -3.099; O 5.123 -0.058 -1.142; H 4.339 -0.636 -1.268; H 5.484 -0.301 -0.256; O -0.984 0.762 -3.436; H -0.297 0.153 -3.061; H -1.268 0.385 -4.281; O 3.712 2.263 -0.699; H 2.771 2.039 -0.855; H 4.221 1.438 -0.898; O 2.669 -2.102 3.133; H 2.250 -1.622 2.385; H 1.958 -2.198 3.808; O 0.563 -2.300 4.970; H 0.254 -3.211 5.090; H -0.083 -1.889 4.346; O -1.294 4.460 -0.124; H -1.028 4.128 -1.010; H -1.647 5.350 -0.267; O 0.474 3.307 1.779; H -0.132 3.880 1.264; H -0.047 2.492 1.965; O -2.834 2.341 0.785; H -2.193 1.920 1.391; H -2.374 3.160 0.489; O 4.478 -0.019 3.386; H 3.850 -0.781 3.405; H 3.962 0.705 2.971; O 6.193 -0.653 1.343; H 5.581 -0.447 2.098; H 6.397 -1.595 1.437; O 3.030 1.867 1.925; H 3.398 2.099 1.035; H 2.268 2.464 2.039"}], "run_times": ["a search by a learned potential (OrbMol-v2, with a cheap continuum), with single points by B3LYP-D4 in C-PCM water in PySCF, 3 runs (3 to 23 atoms): 18 to 436 s each on 8 vCPUs (AMD EPYC, Intel Xeon).", "relaxation of the likeliest forms by B3LYP-D4 in C-PCM water, in PySCF, 5 runs (17 to 27 atoms): 83 to 1,165 s each on 8 vCPUs (AMD EPYC, Intel Xeon).", "a search by a learned potential (OrbMol-v2, with a cheap continuum), with single points and forces by B3LYP-D4 in C-PCM water in PySCF, 2 runs (23 atoms): 471 to 476 s each on 8 vCPUs (AMD EPYC).", "relaxation of the likeliest forms by B3LYP-D4 in C-PCM water, in PySCF, 2 runs (3 to 7 atoms): 17 to 29 s each on 4 vCPUs (AMD EPYC).", "vibrations by B3LYP-D4 in C-PCM water, in PySCF, 2 runs (3 to 7 atoms): 5 to 31 s each on 4 vCPUs (AMD EPYC).", "def2-TZVPD single points in PySCF, in four functionals in SMD water, and in ωB97M-V also in C-PCM and a vacuum, 10 runs (3 to 24 atoms): 11 to 1,091 s each on 4 vCPUs (AMD EPYC, Intel Xeon).", "vibrations by B3LYP-D4 in C-PCM water, in PySCF, 7 runs (17 to 27 atoms): 224 to 1,066 s each on 16 vCPUs (AMD EPYC, Intel Xeon).", "a search of outer waters by a learned potential (OrbMol-v2, with a cheap continuum), 6 runs (43 to 63 atoms): 577 to 1,582 s each on 32 vCPUs (AMD EPYC, Intel Xeon).", "relaxation with outer waters by B3LYP-D4 in C-PCM water, in PySCF, 5 runs (43 to 60 atoms): 378 to 1,085 s each on 16 vCPUs (AMD EPYC).", "vibrations with outer waters by B3LYP-D4 in C-PCM water, in PySCF, 9 runs (43 to 63 atoms): 1,061 to 5,038 s each on 32 vCPUs (AMD EPYC, Intel Xeon).", "def2-TZVPD single points in PySCF, in three functionals in SMD water, 3 runs (59 to 63 atoms): 717 to 1,261 s each on 32 vCPUs (AMD EPYC, Intel Xeon).", "def2-TZVPD single points in PySCF, in three functionals in SMD water, 3 runs (43 atoms): 897 to 1,159 s each on 8 vCPUs (AMD EPYC).", "a search by a learned potential (OrbMol-v2, with a cheap continuum), with single points and forces by B3LYP-D4 in C-PCM water in PySCF (27 atoms): 465 s on 16 vCPUs (Intel Xeon).", "def2-TZVPD single points in PySCF, in four functionals in SMD water, and in ωB97M-V also in C-PCM and a vacuum (27 atoms): 602 s on 8 vCPUs (AMD EPYC).", "relaxation with outer waters by B3LYP-D4 in C-PCM water, in PySCF (63 atoms): 943 s on 32 vCPUs (Intel Xeon)."]}